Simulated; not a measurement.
{"material": "amorphous Sb₃₆Ge₃₁Se₃₃", "family": "selector and phase-change alloys", "design": {"base": "Sb", "second": "Ge", "second_percent": 31, "third": "Se", "third_percent": 33, "fourth": null, "fourth_percent": 0}, "nominal_atomic_percent": {"Ge": 31.0, "Sb": 36.0, "Se": 33.0}, "method": "A learned potential (a NEP) cooled 6 melts of about 100 atoms (starting temperature 1200 K) at 0.7 K/ps, under 0.3 GPa, and another, PET-MAD, annealed them. r²SCAN+rVV10 then relaxed each glass's atoms and volume at 0 K. The melts were cooled under a load, which was chosen to bring six trial glasses near their measured densities. So fast a quench leaves more disorder than a real glass has, and the composition may really crystallise or unmix. The cells were relaxed in r²SCAN+rVV10 at one k-point, without spin, first by VASP and then more tightly by our DFT code, which moved a cell's atoms by up to 0.70 Å. The density, the neighbours, the spectrum and HSE06's levels are our DFT code's, of the cells as it left them. The moduli, the formation energy and any dielectric constant are VASP's, of the cells as VASP had left them. A cell counts as relaxed if no force is over 0.15 eV/Å. A learned potential proposes how the ions follow a strain or a field, and directions in which it slides are pinned. That can leave one cell's modulus a fifth too high. The moduli are Voigt's averages, an upper bound. Neighbours are counted within 0.4 Å of the sum of their covalent radii but not across four-membered rings, and their means are over the atoms. The mean bond length averages each kind of bond's median. The formation energy is from the elements' crystals and molecules, whose runs had their own cutoff and k-meshes, with no correction. The electrons' responses are plain r²SCAN's. The spectrum is our DFT code's, of independent electrons on a 2×2×2 mesh, with the empty bands raised by HSE06's shift. Tauc's line is fitted where α is 100,000 to 400,000 per cm. The index is at 1550 nm, from that spectrum alone. The index leaves out the defects' absorption, below the Tauc gap or under 0.25 eV in r²SCAN. A nearly gapless cell's index can be a fifth from the others'. The gap between a cell's HSE06 levels is left out where its gap at Γ in r²SCAN+rVV10 is under 0.25 eV, as such a cell may have a lower state with spin. In plain r²SCAN the mean gap of the cells whose HSE06 gaps are given is 0.42 eV at Γ, but 0.09 eV on the spectrum's mesh, so a gap at Γ can overstate a cell's band gap.", "check_against_measurements": {"summary": "Against measurements on chalcogenide films and glasses, this method's mean error, and its root-mean-square error in a change, were: density 3% low and 4% (32 cases, and 1 with no value); Young's modulus 14% low and 20% (32 cases); index 7% high and 11% (18 cases); dielectric constant κ 4% high and 24% (8 cases, and 2 with no value); Tauc gap 22% low and 29% (27 cases). Over amorphous materials of all sorts, they were 1% high and 2% for 50 bond lengths, and 1% high and 13% for 53 coordination numbers. Between like materials the Tauc gap did no better than predicting no change. There were too few cases to judge dielectric constant κ. No formation energy or thermal conductivity was compared. The check didn't have our DFT code's relaxation, spectra and levels, so the errors with those are untested.", "properties": {"density": {"bar": "met", "least_change_taken_as_resolved": "10%"}, "Young's modulus": {"bar": "missed, with an error in a change of 20%, against a bar of 13% and 44% for predicting no change", "least_change_taken_as_resolved": "22%"}, "refractive index": {"bar": "missed, with an error in a change of 11%, against a bar of 3.5% and 22% for predicting no change", "least_change_taken_as_resolved": "13%"}, "mean bond length": {"bar": "missed, with an error in a change of 2.7% among films, against a bar of 2% and 22% for predicting no change", "least_change_taken_as_resolved": "4%"}, "mean coordination number": {"bar": "missed, with an error in a change of 13% (15% among films), against a bar of 10% and 69% for predicting no change", "least_change_taken_as_resolved": "17%"}}, "failed": {"Tauc gap, between like materials": "an error in a change of 29%, against a bar of 9% and 24% for predicting no change"}}, "density_g_per_cm3": {"mean": 5.358, "standard_error": 0.03, "cells": 6}, "youngs_modulus_gpa": null, "refractive_index": null, "tauc_gap_ev": null, "mean_coordination": {"mean": 3.067, "standard_error": 0.018, "cells": 6}, "mean_bond_length_angstrom": {"mean": 2.623, "standard_error": 0.006, "cells": 6}, "formation_energy_ev_per_atom": {"mean": -0.022, "standard_error": 0.003, "cells": 6}, "reuss_lower_bound_on_youngs_modulus_gpa": null, "neighbours": {"Ge": {"Ge": {"number": 0.978, "median_distance_angstrom": 2.505}, "Sb": {"number": 1.258, "median_distance_angstrom": 2.707}, "Se": {"number": 1.613, "median_distance_angstrom": 2.432}}, "Sb": {"Ge": {"number": 1.083, "median_distance_angstrom": 2.707}, "Sb": {"number": 1.509, "median_distance_angstrom": 2.906}, "Se": {"number": 0.611, "median_distance_angstrom": 2.637}}, "Se": {"Ge": {"number": 1.515, "median_distance_angstrom": 2.432}, "Sb": {"number": 0.667, "median_distance_angstrom": 2.637}}}, "spectrum": {"note": "Near and below the gap it includes the defect states that so fast a quench leaves. There one cell's transition can dominate, and so coarse a mesh can exaggerate it. Points that those lowest transitions dominate are left out.", "photon_energy_ev": [0.8, 1.3, 1.8, 2.3, 2.8, 3.3], "epsilon_2": [10.205, 10.341, 13.195, 15.008, 15.86, 15.587]}, "each_cells_hse06_gap_between_levels_at_gamma_ev": [0.708, 0.633, null, 0.489, 0.568, null], "hse06_shift_of_the_spectrum_ev": 0.239, "each_cells_refractive_index": null, "notes_on_the_results": {"why_null": "Values of refractive_index, each_cells_refractive_index and tauc_gap_ev that aren't known to be sound are left out. Values of youngs_modulus_gpa and reuss_lower_bound_on_youngs_modulus_gpa that aren't known to be sound are left out.", "remarks": ["Cell 1 gave no response to a field. As VASP had left it, its Born charges missed their sum rule by over 0.1 e an atom, as a stalled run's can, and it is left out.", "Cell 2 gave no response to a field. As VASP had left it, its ε∞ was very uneven or far too large, as a level in the gap can make it, and is left out.", "Cell 3 gave no response to a field. As VASP had left it, its gap in r²SCAN is under 0.25 eV, which is too narrow for a finite field.", "Cell 4 gave no response to a field. As VASP had left it, its gap in r²SCAN is under 0.25 eV, which is too narrow for a finite field.", "HSE06's highest filled and lowest empty levels at Γ may be a defect's.", "HSE06's shift is how much further apart it puts the six levels on each side of the gap, on average, than r²SCAN does.", "Tauc's line is fitted to the cells' mean r²SCAN spectrum of independent electrons, raised by HSE06's shift, where α is 100,000 to 400,000 cm⁻¹.", "The cells that have a spectrum have a mean density of 5.358 g/cm³."]}, "run_times": ["melt and quench on a learned NEP in LAMMPS, and an anneal on PET-MAD-S 1.6, 6 runs (100 atoms): 1,100 to 1,967 s each on 4 vCPUs (AMD EPYC).", "r²SCAN+rVV10 relaxation in our DFT code, 6 runs (100 atoms): 71 to 171 s each on 8 vCPUs (AMD EPYC, Intel Xeon).", "r²SCAN optical spectrum and HSE06 levels in our DFT code, 6 runs (100 atoms): 107 to 235 s each on 16 vCPUs (AMD EPYC)."]}